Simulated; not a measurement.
{"formula": "Na3P3O6N3H3·H2O", "space_group": "C2", "property": "large polarons", "method": {"name": "r²SCAN, by Fröhlich's model and Feynman's solution of it, from the band masses, the Born charges and the vibrations at Γ", "program": "dft", "known_error": "In our tests on six simple semiconductors and halides, the electrons' coupling lay within 20% of the value that follows from measurements in five (listed by Devreese, arXiv:cond-mat/0004497) and was half of it in CuCl (whose measured phonon we took from memory), and holes, edges of d or f bands and compounds of Pb, Bi or Po weren't tested."}, "notes": ["Masses are in electron masses, at the polar phonons' energy from each band edge, and α is the Fröhlich coupling. The model leaves out short-range forces, which can trap a carrier whatever its α.", "Here k is in the reciprocal vectors of the cell that is given.", "The remaining notes are on the crystal's structure and ground state.", "The gap in r²SCAN is typically 20 to 30% too narrow, by our tests."], "caution": "Some of these results are doubtful; see the notes after them.", "values": {"electron_frohlich_coupling": 3.07, "electron_polaron_binding_meV": 165, "electron_polaron_mass_m_e": 1.0, "hole_frohlich_coupling": null, "hole_polaron_binding_meV": null, "hole_polaron_mass_m_e": null, "mean_longitudinal_polar_phonon_meV": 51}, "structure": {"cell": {"a": 9.814, "b": 12.214, "c": 7.627, "beta": 104.12}, "sites": [["Na", "2a", 0, 0, 0], ["Na", "2a", 0, 0.3001, 0], ["Na", "4c", 0.12, 0.1569, 0.3839], ["Na", "4c", 0.2244, 0.4468, 0.4306], ["P", "4c", 0.1386, 0.5338, 0.8076], ["P", "4c", 0.1451, 0.7758, 0.8291], ["P", "4c", 0.2293, 0.1463, 0.8431], ["O", "2b", 0, 0.3017, 0.5], ["O", "2b", 0, 0.9911, 0.5], ["O", "4c", 0.0186, 0.4523, 0.7657], ["O", "4c", 0.032, 0.8619, 0.792], ["O", "4c", 0.0787, 0.1488, 0.8541], ["O", "4c", 0.224, 0.2937, 0.2368], ["O", "4c", 0.2355, 0.6353, 0.3368], ["O", "4c", 0.2363, 0.0143, 0.2687], ["N", "4c", 0.0708, 0.6575, 0.7418], ["N", "4c", 0.192, 0.7593, 0.0551], ["N", "4c", 0.1916, 0.5385, 0.0345], ["H", "4c", 0.0101, 0.9427, 0.6059], ["H", "4c", 0.0226, 0.3506, 0.6052], ["H", "4c", 0.0368, 0.6585, 0.2972], ["H", "4c", 0.1246, 0.7958, 0.1207], ["H", "4c", 0.1168, 0.507, 0.0929]], "relaxed_in": "r²SCAN", "starting_structure": "a measured one from the Crystallography Open Database"}, "ground_state": {"method": "r²SCAN", "program": "dft", "energy_above_hull_meV_per_atom": 27, "magnetic_order": "none"}, "notes_on_the_results": {"notes": ["ε∞ is 2.43 and ε₀ is 5.77, and 1/ε∞ − 1/ε₀, as a mean over directions, is 0.236. The longitudinal polar modes that screen most lie between 16 and 154 meV. One mean stands for them only roughly.", "Electrons, at Γ: the conductivity mass is 0.53, and α uses ⟨√m⟩² = 0.53. Summed over the polar modes, α is 3.07, and with a mean phonon of 51 meV the length √(ħ/2mω) is 11.9 Å. The polaron is bound by 165 meV, and its mass is 1.0.", "Holes, at the zone-boundary point k = (0, 0, 0.5): the conductivity mass is 11, and α uses ⟨√m⟩² = 15. Summed over the polar modes, α is 16.46, and with a mean phonon of 51 meV the length √(ħ/2mω) is 2.3 Å. The polaron is bound by 1600 meV, and its mass is 31000. With the band's anisotropy, the coupling is taken to add to the polaron's mass as α = 19.82 would in a round band. By direction and band, the masses run from about 5.0 to 37 or more, so one mass stands for them only roughly. The polaron's binding and mass are unsure, since so strongly coupled a carrier may well trap itself and hop, which a large polaron's model doesn't describe. None of these numbers for the holes counts as a value, since in r²SCAN another valley at the zone-boundary point k = (0, 1, 0), or a flat stretch of the band, lies within 0.05 eV of their edge, and the model leaves that out."]}, "run_times": {"this_property": ["r²SCAN DFPT Γ-point phonons, permittivity and Born charges with their ground state (42 atoms, 3×3×3 k-mesh, further k-points of its own for the field's response): 4.5 min on 16 vCPUs (Intel Xeon).", "r²SCAN single point with band energies, 5 runs (42 atoms, 3×3×3 k-mesh): from 16 s (bands at 15 k-points) to 75 s (bands at 105 k-points) on 16 vCPUs (Intel Xeon), summing to 3.0 min.", "Together these used 2.0 vCPU-hours."]}}